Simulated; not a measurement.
{"material": "amorphous Sn₅₅Zn₃₄Ga₁₁ oxide", "family": "amorphous oxide semiconductors", "design": {"base": "Sn", "second": "Zn", "second_percent": 34, "third": "Ga", "third_percent": 11, "fourth": null, "fourth_percent": 0}, "nominal_atomic_percent": {"Ga": 4.22, "O": 61.61, "Sn": 21.11, "Zn": 13.05}, "method": "One cell of this glass, which learned potentials quenched from the melt and DFT then relaxed. One cell's values scatter about the glass's. Springs kept the hot anions from pairing. So fast a quench leaves more disorder than a real glass has, and the composition may really crystallise or unmix. VASP then calculated the cells in r²SCAN+rVV10 at one k-point, without spin. A cell counts as relaxed if no force is over 0.15 eV/Å. A learned potential proposes how the ions follow a strain or a field, and directions in which it slides are pinned. That can leave one cell's modulus a fifth too high. The moduli are Voigt's averages, an upper bound. Neighbours are counted within 1.32 times the cation's usual distance to its three nearest anions, and their means are over the cations. The mean bond length averages each kind of bond's median. The formation energy is from the elements' crystals and molecules, whose runs had their own cutoff and k-meshes, with no correction. The electrons' responses are plain r²SCAN's. ε∞ is from our DFT code, by perturbation theory on a 3×3×3 mesh, with the cells as VASP had relaxed them. The ions' part of κ is VASP's, with Born charges from a finite field at one k-point. The spectrum is VASP's, of independent electrons on a 3×3×3 mesh, with the empty bands raised by HSE06's shift. Tauc's line is fitted where α is 30,000 to 200,000 per cm, and no gap is given where it ends well below the cells' lowest transitions. The index is at 633 nm, from our DFT code's ε∞, with that spectrum's dispersion.", "check_against_measurements": {"summary": "Against measurements on dense films and bulk glasses of oxides and oxynitrides, this method's mean error, and its root-mean-square error in a change, were: density 1% low and 5% (45 cases); Young's modulus 18% low and 21% (29 cases); index 1% high and 3% (34 cases); dielectric constant κ 3% low and 37% (76 cases); Tauc gap 13% low and 23% (31 cases, and 1 with no value). Over amorphous materials of all sorts, they were 1% high and 2% for 50 bond lengths, and 1% high and 13% for 53 coordination numbers. No formation energy or thermal conductivity was compared. Those cases had ε∞ from VASP's finite field at one k-point, so the index and κ with our DFT code's ε∞ haven't been compared with measurements.", "properties": {"density": {"bar": "met", "least_change_taken_as_resolved": "12%"}, "Young's modulus": {"bar": "missed, with an error in a change of 21% (23% among films), against a bar of 11% and 64% for predicting no change", "least_change_taken_as_resolved": "26%"}, "refractive index": {"bar": "missed, with an error in a change of 4.1% among films, against a bar of 3.5% and 19% for predicting no change", "least_change_taken_as_resolved": "7%"}, "dielectric constant κ": {"bar": "missed, with an error in a change of 37% (45% among films), against a bar of 15% and 90% for predicting no change", "least_change_taken_as_resolved": "57%"}, "mean bond length": {"bar": "missed, with an error in a change of 2.7% among films, against a bar of 2% and 22% for predicting no change", "least_change_taken_as_resolved": "4%"}, "mean coordination number": {"bar": "missed, with an error in a change of 13% (15% among films), against a bar of 10% and 69% for predicting no change", "least_change_taken_as_resolved": "17%"}}}, "atoms_in_the_cell": {"Ga": 4, "O": 61, "Sn": 21, "Zn": 13}, "density_g_per_cm3": 6.166, "youngs_modulus_gpa": 122.594, "mean_coordination": 5.316, "mean_bond_length_angstrom": 2.04, "formation_energy_ev_per_atom": -1.736, "static_dielectric_constant": 14.753, "refractive_index": 2.097, "bulk_modulus_gpa": 110.78, "shear_modulus_gpa": 46.594, "electronic_dielectric_constant": 4.178, "hse06_gap_between_levels_at_gamma_ev": 2.383, "failures": [], "structure_from_the_learned_potential": {"cubic_cell_side_angstrom": 10.745, "positions_angstrom": {"Ga": [[1.635, 6.536, 3.28], [9.637, 4.981, 3.85], [10.684, 1.218, 0.845], [8.085, 6.31, 9.921]], "O": [[0.78, 8.954, 8.375], [10.464, 3.688, 7.392], [0.71, 6.568, 7.438], [0.197, 3.777, 4.595], [6.728, 8.881, 2.78], [9.616, 1.416, 5.822], [8.079, 10.57, 3.946], [10.668, 7.563, 10.44], [1.921, 6.942, 5.098], [2.62, 4.97, 3.204], [6.135, 1.426, 8.505], [8.875, 10.724, 8.537], [7.285, 2.038, 5.294], [6.514, 2.699, 10.653], [8.384, 4.369, 5.168], [3.186, 5.998, 8.613], [8.938, 1.912, 0.427], [3.353, 2.036, 10.636], [7.889, 6.334, 3.648], [9.812, 10.168, 0.373], [1.353, 9.854, 4.896], [4.967, 6.106, 6.323], [4.037, 10.405, 9.712], [8.368, 2.757, 8.677], [5.24, 7.678, 0.802], [2.506, 4.045, 5.992], [9.752, 8.643, 2.827], [3.262, 0.893, 7.073], [2.584, 1.303, 3.925], [7.525, 7.135, 6.156], [0.976, 4.988, 9.991], [1.666, 2.746, 1.863], [6.315, 5.554, 9.616], [7.144, 1.929, 2.617], [9.155, 3.484, 2.783], [9.051, 5.491, 8.568], [4.316, 3.429, 8.507], [4.394, 9.019, 4.586], [6.363, 4.912, 1.716], [6.924, 9.792, 6.431], [10.132, 6.227, 5.332], [4.455, 2.719, 2.483], [0.536, 2.465, 10.2], [2.841, 7.958, 10.182], [5.044, 0.643, 4.631], [4.92, 6.683, 3.205], [8.839, 4.71, 0.181], [9.752, 8.765, 6.141], [6.82, 4.11, 7.056], [8.115, 7.316, 0.782], [3.671, 5.06, 0.547], [2.958, 8.847, 6.721], [2.062, 8.138, 2.422], [4.064, 10.194, 1.736], [8.309, 7.932, 8.809], [1.458, 0.076, 1.345], [0.01, 5.948, 2.662], [10.011, 0.7, 2.603], [5.29, 8.101, 8.818], [7.112, 10.397, 0.433], [5.452, 4.278, 4.319]], "Sn": [[0.785, 4.941, 6.137], [4.561, 6.592, 9.969], [4.115, 1.403, 8.776], [9.796, 9.134, 9.402], [3.103, 1.242, 1.911], [5.776, 2.358, 4.019], [8.604, 3.033, 6.64], [1.418, 6.866, 9.281], [8.877, 1.761, 3.919], [6.682, 6.924, 2.137], [8.442, 9.964, 1.974], [6.287, 3.632, 8.889], [4.445, 4.809, 2.494], [6.304, 9.807, 4.579], [7.766, 3.424, 1.318], [6.681, 5.479, 5.451], [7.689, 1.052, 9.805], [10.005, 3.897, 9.417], [0.982, 8.416, 6.321], [2.176, 3.652, 0.144], [3.163, 10.681, 5.351]], "Zn": [[3.628, 9.056, 8.455], [4.018, 8.397, 2.695], [9.985, 7.146, 1.449], [3.796, 4.774, 7.143], [9.208, 6.763, 7.127], [6.695, 8.222, 7.576], [3.817, 7.367, 5.565], [2.388, 9.274, 0.7], [8.79, 10.484, 6.522], [9.028, 7.761, 4.546], [5.341, 9.622, 0.229], [0.673, 9.809, 3.063], [1.927, 3.207, 3.99]]}}, "structure_relaxed_by_dft": {"cubic_cell_side_angstrom": 10.738, "positions_angstrom": {"Ga": [[1.637, 6.534, 3.265], [9.614, 5.002, 3.837], [10.681, 1.214, 0.838], [8.073, 6.314, 9.905]], "O": [[0.784, 8.939, 8.364], [10.465, 3.679, 7.392], [0.713, 6.553, 7.427], [0.183, 3.77, 4.582], [6.746, 8.865, 2.799], [9.624, 1.422, 5.828], [8.082, 10.566, 3.963], [10.634, 7.537, 10.413], [1.931, 6.935, 5.084], [2.621, 4.962, 3.194], [6.117, 1.412, 8.51], [8.873, 10.721, 8.537], [7.29, 2.049, 5.294], [6.497, 2.701, 10.653], [8.392, 4.394, 5.203], [3.18, 5.991, 8.612], [8.923, 1.9, 0.431], [3.342, 2.044, 10.627], [7.914, 6.31, 3.625], [9.814, 10.15, 0.377], [1.349, 9.84, 4.891], [4.963, 6.099, 6.328], [4.009, 10.399, 9.71], [8.365, 2.752, 8.676], [5.224, 7.671, 0.826], [2.501, 4.03, 5.984], [9.749, 8.642, 2.821], [3.258, 0.899, 7.065], [2.587, 1.291, 3.918], [7.496, 7.165, 6.115], [0.968, 4.998, 9.998], [1.658, 2.746, 1.864], [6.3, 5.558, 9.609], [7.139, 1.905, 2.613], [9.129, 3.489, 2.79], [9.037, 5.494, 8.538], [4.303, 3.426, 8.506], [4.397, 9.011, 4.58], [6.362, 4.905, 1.716], [6.919, 9.81, 6.453], [10.143, 6.247, 5.31], [4.459, 2.711, 2.482], [0.53, 2.47, 10.19], [2.835, 7.946, 10.182], [5.05, 0.637, 4.646], [4.936, 6.67, 3.232], [8.821, 4.704, 0.168], [9.748, 8.753, 6.153], [6.801, 4.103, 7.059], [8.102, 7.323, 0.778], [3.673, 5.06, 0.554], [2.959, 8.841, 6.714], [2.067, 8.144, 2.415], [4.072, 10.192, 1.729], [8.296, 7.936, 8.795], [1.465, 0.08, 1.336], [0.017, 5.932, 2.631], [10.013, 0.704, 2.605], [5.287, 8.108, 8.841], [7.109, 10.382, 0.429], [5.464, 4.262, 4.321]], "Sn": [[0.775, 4.925, 6.13], [4.548, 6.587, 9.975], [4.098, 1.404, 8.775], [9.794, 9.131, 9.391], [3.109, 1.24, 1.907], [5.781, 2.341, 4.017], [8.599, 3.029, 6.646], [1.412, 6.866, 9.27], [8.895, 1.766, 3.926], [6.684, 6.915, 2.14], [8.438, 9.967, 1.98], [6.272, 3.635, 8.892], [4.453, 4.801, 2.504], [6.31, 9.791, 4.599], [7.758, 3.413, 1.32], [6.672, 5.472, 5.462], [7.679, 1.048, 9.798], [9.998, 3.906, 9.405], [0.988, 8.391, 6.305], [2.169, 3.66, 0.153], [3.158, 10.666, 5.348]], "Zn": [[3.612, 9.048, 8.449], [4.032, 8.39, 2.681], [9.975, 7.145, 1.441], [3.787, 4.772, 7.136], [9.188, 6.788, 7.104], [6.683, 8.231, 7.579], [3.827, 7.354, 5.541], [2.408, 9.283, 0.69], [8.804, 10.477, 6.521], [9.013, 7.776, 4.532], [5.346, 9.601, 0.202], [0.688, 9.793, 3.049], [1.919, 3.193, 3.982]]}}, "run_times": ["r²SCAN response to a field in our DFT code, 4 runs (99 atoms): 27 to 31 s each on one H100."]}